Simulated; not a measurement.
{"property": "core-level binding energies and their shifts (XPS)", "surface": "fluorinated monoclinic HfO₂(-111), with 18.3 F per nm²", "species": "XeF2 (xenon difluoride), adsorbed whole. 1 of its F is bonded to 1 Hf of the surface. Within the slab 1 Hf–F bond opened.", "structure_from": "r²SCAN+rVV10 in our DFT code relaxed it, after a search with a learned potential. It's the lowest structure found in which the adsorbate stays whole, and its reactions, which may lead lower, weren't searched for. In that functional it lies at -0.99 eV from the clean slab and the free adsorbate.", "series": ["Core levels after adsorption of fluorinating gases on fluorinated monoclinic HfO₂(-111), with 18.3 F per nm², changing the gas", "Core levels after adsorption of XeF2 on fluorinated crystalline oxides, changing the oxide", "Core levels after adsorption of XeF2 on monoclinic HfO₂(-111), changing how the surface is ended"], "slab": "The slab was cut from the bulk crystal, with 3 trilayers, of which the lowest is held. Some of the top layer's O were each exchanged for two F, at places that were sought with the learned potential PET-MAD and ranked in r²SCAN+rVV10. That layer is an oxyfluoride, with about a quarter of the F below the surface. Its back has the same ending, which is held too. Here its cell has 50 F, 36 Hf, 48 O and Xe in all, on 1.31 nm², which makes 0.76 of the added species per nm². The clean face is metastable, as a rearranged form of a slab of 132 atoms lies about 2.0 eV lower in r²SCAN+rVV10.", "definition": "A binding energy is the energy that takes one electron out of that atom's core shell, with the other electrons relaxed and the nuclei held, as in the main line of an X-ray photoelectron spectrum (XPS). It counts from the clean face's vacuum level, with the substrate's own lines held where they are on the clean face, as spectra are aligned in practice. A measured spectrum counts from the sample's Fermi level, and so lies several eV lower, so it's the distances between the lines here, the substrate's included, that compare with one. A shift is this line less the other, so that a positive one is a higher binding energy. Its initial-state part is the change in the depth of the shell's Kohn–Sham level without a hole, and its final-state part is the rest, which is negative where the hole is better screened. Satellites, multiplets and vibrations are left out.", "method": "Plane-wave PAW DFT in VASP 6.6.1, in r²SCAN, HSE06 and PBEsol, all on that one structure, with a cutoff of 450 eV, real-space projectors, Gaussian smearing of 0.05 eV, the Γ point, and the Coulomb kernel cut off across the vacuum. The PAW files are F, Hf_sv_GW, O and Xe_GW. Each energy is the difference of two self-consistent total energies, with and without the hole (ΔSCF). The hole is spherical and has no spin, and the rest of the core is frozen. The runs have no spin. The electron leaves the slab. Our own classical correction turns the thin slab, with a hole in every cell, into a thick solid with one hole. It treats the hole as a charge in a layered dielectric (after Komsa and Pasquarello, Phys. Rev. Lett. 110, 095505, 2013), whose permittivity is the slab's own answer to a field in r²SCAN. With a hole the bands' fillings are held, with few or no empty bands, so VASP's warnings of too few bands and of their order are expected. The energy is minimised until a step gains under 3 meV, or for at most 16 steps (twice, if those still gain over 30), in PBEsol from the ground state's orbitals, and then in each other functional from the last one's. That aims at the state which grows out of the ground state, though where the hole pulls an empty level down, electrons can drift into it. Charges are Bader's, from critic2, and count the hole's own. They're only a rough guide to a shift, since a hole makes its atom's basin swell, and the border between two atoms of one element moves easily. So a species' gain of Bader electrons overstates what the hole draws from the slab, most of all where its atom is bonded to the surface. A bond here is a distance within about 0.4 Å of the sum of two covalent radii.", "scale": "The calculation gives only differences, so each functional is made to match one measured line of each element, which no shift depends on: F 1s at 694.31 eV in HF gas (as given by Beach, 1985); Xe 3d5/2 at 676.7 eV in Xe gas (as given by Schippers et al., 2014); Hf 4f7/2 at 14.2 eV from the Fermi level in hafnium (as given by the X-Ray Data Booklet), with HSE06 made to match r²SCAN on HfCl4 gas instead; O 1s at 539.9 eV in H2O gas (as given by Ozaki et al., 2016). ", "known_errors": "Our lab check was on OH, water and small molecules on oxides, half of them on TiO₂. r²SCAN missed 14 measured shifts between two lines of one element in one sample by 0.30 eV on average, or 11% of their mean size (HSE06 by 0.31 eV and PBEsol by 0.29 eV), and by 1.1 at most, and had the right sign in 14 of the 14 of 0.2 eV or more. It missed 4 distances between lines of unlike elements by 0.34 eV on average, or 0.16% (HSE06 by 0.26 eV and PBEsol by 0.53 eV), and by 0.5 at most. That met our own marks. It had no case like this one, with such a species on this sort of substrate, so these values' errors may be larger. A transition metal's own line in a compound is less sure: r²SCAN missed 6 measured shifts of Ti, Cr, Fe and Co between gases by 0.45 eV on average, or 18% (HSE06 by 0.30 eV). The scale of Hf is set in a metallic crystal, and carries over to other materials less well. On such scales r²SCAN's binding energies of gases were off from measurements by -0.1 to +0.1 eV for Sn, -1.2 to -0.3 eV for Ti, -1.1 to -0.3 eV for Cr, +0.3 to +0.4 eV for Fe and +0.2 to +0.9 eV for Co (at most 0.3%), and no other element was tested. A distance between such a line and another element's has that error too, and shifts between like compounds should be surer. On the molecules by which we chose the PAW files, r²SCAN's shifts differed on average from those of all-electron PySCF, whose whole core relaxes, by 0.03 eV for F (3%; 8 molecules; 0.01 eV in the final-state part alone), 0.04 eV for Xe (1%; 2 molecules; 0.05 eV in the final-state part alone), 0.04 eV for Hf (2%; 3 molecules; 0.25 eV in the final-state part alone) and 0.03 eV for O (2%; 8 molecules; 0.05 eV in the final-state part alone). In tests on a few insulators and semiconductors, a line moved by 0.03 eV on average and 0.16 at most with the holes twice as far apart, at the same coverage (21 holes, in PBEsol); by 0.03 eV on average and 0.10 at most with a thicker slab (9 holes, in PBEsol); by 0.01 eV on average and 0.08 at most with a finer k-mesh (15 holes, in PBEsol); by 0.03 eV on average and 0.13 at most with a cutoff of 600 eV and exact projectors (9 holes, in r²SCAN). Between our thin slabs of one compound, the distance of the substrate's own lines from each other varies by up to about 0.4 eV (0.7 in SrTiO₃). No shift of a surface species from a free molecule was checked against measurements, and such a one also has the error of the face's vacuum level. The lines are for this coverage, and include the field of the species in the other cells. In three PBEsol tests outside metals, a quarter of the coverage moved a line by 0.14 to 0.37 eV, or 14 to 27% of the species' change to the vacuum level. A line also depends on its structure: bonds 0.02 Å shorter moved one molecule's Hf 4f by 0.22 eV.", "substrate": {"about": "Its own lines are of a hole on one atom near the clean slab's middle, which is only 5 Å under its outermost atoms, moved by their initial-state shifts to the mean of that element's atoms there.", "binding_energy_eV": {"Hf 4f7/2": {"r²SCAN": 23.8, "HSE06": 23.9, "PBEsol": 23.3}, "O 1s": {"r²SCAN": 537.84, "HSE06": 537.95, "PBEsol": 537.83}}, "standard_deviation_of_those_atoms'_levels_in_r²SCAN_eV": {"Hf": 0.08, "O": 0.21}, "electronic_permittivity_in_the_slab's_middle_in_r²SCAN": 4.4, "change_of_the_vacuum_level_from_the_clean_face's_in_r²SCAN_eV": -0.61}, "lines": [{"line": "F 1s", "atom": "F1", "which_is": "F in XeF2, bonded to Xe, and to Hf of the surface", "atoms_like_it_with_itself": 1, "bond_lengths_ang": {"Xe": [2.13], "surface Hf": [2.2]}, "height_over_the_clean_face's_outermost_heavy_atom_ang": -0.1, "binding_energy_eV": {"r²SCAN": 692.26, "HSE06": 692.18, "PBEsol": 692.23}, "shifts": [{"from": "free XeF2's F bonded to Xe", "eV": {"r²SCAN": 0.92, "HSE06": 0.96, "PBEsol": 0.77}, "initial-state_part_in_r²SCAN_eV": 2.19, "final-state_part_in_r²SCAN_eV": -1.27}], "in_r²SCAN": {"bader_charge_without_and_with_the_hole_e": [-0.67, -0.01], "species'_gain_of_bader_electrons_with_the_hole": 0.13, "correction_for_the_hole's_images_already_included_eV": 2.66}}, {"line": "Xe 3d5/2", "atom": "Xe2", "which_is": "Xe in XeF2, bonded to 2 F", "atoms_like_it_with_itself": 1, "bond_lengths_ang": {"F": [1.93, 2.13]}, "height_over_the_clean_face's_outermost_heavy_atom_ang": 1.5, "rerun": "So r²SCAN and HSE06 were run again from r²SCAN's own ground state, which stops sooner, with less of that transfer, and those are the values here. Where a transfer is real, the first value may be the better one. PBEsol's correction for the images takes the new dipole too. At first r²SCAN gave 679.52 eV.", "doubt": "Its energy was slow to settle, probably as electrons drifted into a level that the hole pulls down. So every functional's value may include some or all of that transfer, and a measured line may be split, or lie higher. ", "binding_energy_eV": {"r²SCAN": 679.73, "HSE06": 680.1, "PBEsol": 679.42}, "shifts": [{"from": "free XeF2's Xe bonded to 2 F", "eV": {"r²SCAN": 0.11, "HSE06": 0.27, "PBEsol": -0.06}, "initial-state_part_in_r²SCAN_eV": 1.66, "final-state_part_in_r²SCAN_eV": -1.55}], "in_r²SCAN": {"bader_charge_without_and_with_the_hole_e": [1.28, 1.62], "species'_gain_of_bader_electrons_with_the_hole": 0.34, "correction_for_the_hole's_images_already_included_eV": 2.68}}, {"line": "F 1s", "atom": "F3", "which_is": "F in XeF2, bonded to Xe", "atoms_like_it_with_itself": 1, "bond_lengths_ang": {"Xe": [1.93]}, "height_over_the_clean_face's_outermost_heavy_atom_ang": 2.9, "doubt": "Its energy was slow to settle, probably as electrons drifted into a level that the hole pulls down. So every functional's value may include some or all of that transfer, and a measured line may be split, or lie higher. ", "binding_energy_eV": {"r²SCAN": 692.2, "HSE06": 692.36, "PBEsol": 692.19}, "shifts": [{"from": "free XeF2's F bonded to Xe", "eV": {"r²SCAN": 0.85, "HSE06": 1.14, "PBEsol": 0.73}, "initial-state_part_in_r²SCAN_eV": 2.37, "final-state_part_in_r²SCAN_eV": -1.52}], "in_r²SCAN": {"bader_charge_without_and_with_the_hole_e": [-0.53, 0.06], "species'_gain_of_bader_electrons_with_the_hole": 0.29, "correction_for_the_hole's_images_already_included_eV": 2.79}}, {"line": "Hf 4f7/2", "atom": "Hf4", "which_is": "surface Hf bonded to 3 O and 4 F, and to F of the species", "atoms_like_it_with_itself": 1, "bond_lengths_ang": {"O": [1.96, 2.05, 2.28], "F": [2.04, 2.07, 2.12, 2.39], "species F": [2.2]}, "height_over_the_clean_face's_outermost_heavy_atom_ang": -2.1, "binding_energy_eV": {"r²SCAN": 24.85, "HSE06": 24.96, "PBEsol": 24.29}, "shifts": [{"from": "the substrate's own line", "eV": {"r²SCAN": 1.05, "HSE06": 1.07, "PBEsol": 1.0}, "initial-state_part_in_r²SCAN_eV": 0.79, "final-state_part_in_r²SCAN_eV": 0.26}], "in_r²SCAN": {"bader_charge_without_and_with_the_hole_e": [2.74, 2.93], "correction_for_the_hole's_images_already_included_eV": 2.32}}, {"line": "F 1s", "atom": "F5", "which_is": "surface F bonded to Hf", "atoms_like_it_with_itself": 1, "bond_lengths_ang": {"Hf": [1.91]}, "height_over_the_clean_face's_outermost_heavy_atom_ang": -0.5, "binding_energy_eV": {"r²SCAN": 691.15, "HSE06": 691.15, "PBEsol": 691.05}, "in_r²SCAN": {"bader_charge_without_and_with_the_hole_e": [-0.68, 0.05], "correction_for_the_hole's_images_already_included_eV": 2.42}}, {"line": "Hf 4f7/2", "atom": "Hf6", "which_is": "surface Hf bonded to 4 F and 4 O", "atoms_like_it_with_itself": 1, "bond_lengths_ang": {"F": [1.9, 2.07, 2.19, 2.24], "O": [2.09, 2.13, 2.26, 2.41]}, "height_over_the_clean_face's_outermost_heavy_atom_ang": -2.2, "binding_energy_eV": {"r²SCAN": 24.79, "HSE06": 24.9, "PBEsol": 24.23}, "shifts": [{"from": "the substrate's own line", "eV": {"r²SCAN": 0.99, "HSE06": 1.0, "PBEsol": 0.93}, "initial-state_part_in_r²SCAN_eV": 0.65, "final-state_part_in_r²SCAN_eV": 0.34}], "in_r²SCAN": {"bader_charge_without_and_with_the_hole_e": [2.73, 2.93], "correction_for_the_hole's_images_already_included_eV": 2.3}}], "agreement_of_the_functionals": {"shifts_whose_sign_they_agree_on": 4, "shifts_whose_sign_they_disagree_on": 0, "other_shifts_within_0.1_eV_of_zero_in_one_or_more": 1, "their_mean_span": "0.21 eV, or 27% of the shifts' mean size"}, "clean_face's_top_atoms'_binding_energies_in_r²SCAN_eV": ["F bonded to Hf, 0.0 Å deep: 690.96", "Hf bonded to 5 F and 3 O, 1.8 Å deep: 24.59", "F bonded to 2 Hf, 0.9 Å deep: 692.22", "F bonded to 3 Hf, 1.4 Å deep: 693.89", "Hf bonded to 5 F and 4 O, 2.1 Å deep: 25.17", "Hf bonded to 3 O and 4 F, 2.2 Å deep: 24.73", "Hf bonded to 3 F and 4 O, 2.7 Å deep: 24.60"], "structure": {"about": "In Å, with z along the outward normal. The atoms with lines are numbered, and the rest of the species and the slab's nearest atoms follow.", "cell_ang": [[11.87, 0.0, 0.0], [-4.945, 11.033, 0.0], [0.0, 0.0, 24.0]], "atoms": ["F1 0.00 0.00 0.00", "Xe2 -1.15 -0.91 1.54", "F3 -2.17 -1.72 2.98", "Hf4 0.70 -0.28 -2.06", "F5 -4.13 3.26 -0.41", "Hf6 -1.78 2.03 -2.16", "F -2.23 1.16 -0.54", "Hf -5.03 3.43 -2.09", "O 0.26 1.63 -1.98", "F 2.21 -0.79 -0.78", "O 0.62 -0.71 -4.06", "F -0.50 -1.87 -1.52", "F -1.01 3.44 -0.85", "F 2.61 0.21 -2.84", "O -1.43 0.04 -2.84", "F -2.99 3.82 -2.57", "F -3.93 1.45 -2.33", "O -2.16 2.03 -4.39", "F 1.75 -2.38 -2.44", "O -0.54 3.85 -3.16", "F -6.23 1.92 -1.38", "O -5.45 5.33 -1.79", "F -2.79 6.02 -1.07", "F -4.87 0.24 0.11", "Hf 1.06 3.47 -1.71", "Hf 3.78 -1.65 -2.03", "F 2.77 2.23 -1.08", "F 0.63 -3.41 0.08", "Hf -2.32 -1.81 -2.69", "Hf -1.04 0.23 -5.01"]}, "run_times": ["the ground state of a slab in VASP, in PBEsol and then r²SCAN and then HSE06, with its answer to a field (135 atoms): 6,810 s on 16 vCPUs (AMD EPYC).", "a core hole of a slab in VASP, in PBEsol and then r²SCAN and then HSE06, 6 runs (135 atoms): 2,825 to 3,949 s each on 16 vCPUs (AMD EPYC, Intel Xeon).", "a core hole of a slab in VASP, in r²SCAN and then HSE06 (135 atoms): 3,225 s on 16 vCPUs (Intel Xeon)."]}